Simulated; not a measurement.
{"material": "amorphous SiO₂/largely crystalline HfO₂ with an oxide layer of 50% B and 50% Ra", "family": "dipole layers between amorphous silica and largely crystalline hafnia", "design": {"dopant": "Ra", "codopant": "B", "share": 50}, "added_cations_1e14_per_cm2": {"B": 3.63, "Ra": 3.63}, "method": "Learned potentials made this structure. NEP89 quenched the two films, and PET-MAD relaxed them, and then, with every mass set to 25 u, melted the middle of the stack at 5000 K, held it at 3200 K for 4.5 ps, cooled it to 1400 K in 9 ps and then to 100 K, and relaxed it. r²SCAN at 500 eV (PAW, Γ point, dipole correction) then relaxed it for up to 12 steps, towards 0.12 eV/Å. Atoms tagged 0 stayed where the potentials put them, and those tagged 2 moved as one body. The undoped stacks' and crystalline oxides' values were calculated beforehand in the DFT code, with the same PAW files. A threshold shift is the vacuum step of a blank, which is the same stack with a layer of HfO₂, less this stack's.", "check_against_measurements": "This method missed its check: for six elements, differences between mean shifts were 0.32 V off, where 0.25 was allowed and predicting no change gives 0.44. That supports a large change's direction, and not its size. The other quantities are unchecked. No measured shift was compared for B. No measured shift was compared for Ra.", "limits": "There is no silicon channel, gate metal or fixed charge, and the layer was put at the interface by hand. The potentials have no explicit long-range electrostatics. PET-MAD's energies favour large dipoles more than r²SCAN's do, so it probably exaggerates differences between layers. The slab's free faces can set its gap. The melt's height is fixed by an assumed volume for each oxide, which the added thickness mostly repeats.", "note": "This is one small glass. Its step scatters from glass to glass by 0.6 to 1.2 V, depending on the layer, so only the mean of many is a prediction. A state's shares are as the DFT code divides it among the atoms, and another division would give other shares.", "zero_of_the_shifts": "The blank only adds HfO₂ to HfO₂, which should shift nothing, yet its vacuum step lies 0.26 ± 0.05 V from that of the stack with no layer, for an unknown cause. So the zero of these shifts is unsure by about that much, and those from the blank were mostly more negative than the measured ones.", "threshold_shift_of_all_cells_V": {"mean": -0.933, "standard_error": 0.08, "cells": 128, "mean_from_the_stack_with_no_layer": -0.669}, "r2SCAN": {"vacuum_step_hafnia_less_silica_eV": 1.032, "slab_gap_eV": 3.188, "highest_filled_state_shares": {"O": 0.95, "Si": 0.0, "Hf": 0.04, "B": 0.0, "Ra": 0.0}, "lowest_empty_state_shares": {"O": 0.71, "Si": 0.26, "Hf": 0.0, "B": 0.01, "Ra": 0.02}, "threshold_shift_V": -2.086, "largest_force_left_eV_per_angstrom": 0.102, "dopants": {"B": {"effective_coordination_number": 2.47, "oxygen_bond_angstrom": 1.32, "share_of_its_oxygens_on_Si": 0.0, "share_of_its_oxygens_on_Hf": 0.44}, "Ra": {"effective_coordination_number": 6.54, "oxygen_bond_angstrom": 2.835, "share_of_its_oxygens_on_Si": 0.05, "share_of_its_oxygens_on_Hf": 0.71}}, "Si_O_Si_bridges": 48, "oxygens_on_one_Si": 0, "O_O_bonds": 0}, "structure_from_the_learned_potentials": {"cell_angstrom": [10.5, 10.5, 29.0], "elements": "O Si O O O Si Si Si Si O O Si O O Si O O Si O O O Si O O O O O Si Si Si O O O O O Si O Si O Si O O O Si Si O O O Si Si O O Si O Si O O O O O O Si O O Si O O O O O O Si Hf O O Hf O Hf O Hf O O Hf O Hf O O O O O Hf Hf Hf O O Hf O O O Hf O Hf O Hf O O O O Hf Hf Hf Hf O Hf O O O Hf O O O O O Hf O Hf O O O O Hf O O O O Hf O O O O O Hf O O B B O O Ra O Ra Ra O B O B O Ra O O O O", "tags": "000101101000011110101101111000110100010111000001100111101000011001010111222211211122221111112221221122221111221112222112212122111112211121222211111111111111111111", "positions_angstrom": [[9.705, 2.914, 5.091], [5.353, 4.503, 6.502], [2.316, 9.972, 5.616], [6.144, 3.695, 10.41], [0.91, 6.389, 7.432], [9.196, 6.276, 11.651], [5.216, 10.451, 11.524], [0.956, 6.766, 5.833], [1.602, 7.032, 11.463], [6.154, 0.969, 7.698], [7.594, 1.298, 5.53], [10.492, 2.656, 8.242], [0.578, 3.699, 7.146], [7.601, 8.629, 10.113], [4.93, 2.664, 10.704], [1.524, 7.24, 9.86], [2.162, 10.08, 10.028], [9.18, 1.547, 5.868], [5.269, 10.098, 9.938], [6.654, 5.392, 6.123], [1.076, 3.646, 11.497], [2.25, 9.898, 11.635], [1.204, 1.643, 8.62], [0.944, 0.147, 12.283], [8.09, 7.319, 12.338], [5.55, 1.543, 11.727], [9.125, 4.646, 11.851], [7.882, 5.614, 7.128], [3.874, 9.891, 6.153], [2.011, 6.292, 8.618], [0.144, 6.807, 12.148], [6.409, 6.269, 9.78], [5.508, 2.968, 5.985], [2.557, 5.774, 11.785], [10.183, 0.298, 5.518], [0.75, 9.684, 6.082], [4.953, 0.424, 5.45], [7.724, 7.182, 9.391], [9.308, 1.839, 7.466], [2.396, 4.392, 10.933], [10.135, 0.086, 9.989], [3.667, 3.475, 11.293], [0.666, 5.363, 5.01], [6.073, 1.426, 6.132], [3.725, 6.947, 6.315], [9.153, 5.271, 6.284], [5.13, 4.514, 8.123], [2.239, 4.83, 9.36], [9.999, 3.414, 11.184], [10.303, 4.247, 5.825], [4.221, 5.457, 5.858], [9.876, 3.34, 9.576], [0.971, 0.09, 9.034], [8.878, 9.882, 12.156], [6.315, 4.74, 9.204], [3.804, 10.355, 7.717], [9.555, 1.975, 11.823], [2.442, 7.147, 5.379], [4.506, 8.368, 6.078], [0.769, 9.697, 7.715], [0.193, 8.203, 5.616], [7.712, 8.825, 11.732], [6.285, 9.447, 12.262], [7.91, 7.113, 7.779], [4.909, 0.551, 8.667], [2.161, 8.364, 12.162], [7.689, 4.542, 8.35], [4.385, 1.922, 9.372], [3.37, 6.848, 7.911], [3.716, 10.339, 12.138], [9.053, 6.509, 10.057], [9.981, 0.424, 11.568], [0.929, 6.502, 23.552], [0.92, 2.5, 21.984], [0.928, 5.025, 22.168], [4.427, 1.248, 23.564], [6.205, 1.134, 20.142], [2.85, 10.137, 18.428], [2.678, 5.352, 23.984], [0.852, 2.34, 19.846], [4.503, 8.85, 18.236], [8.114, 0.92, 15.359], [6.176, 3.912, 22.458], [6.178, 0.1, 23.99], [0.925, 1.245, 23.564], [7.924, 10.279, 22.17], [4.618, 0.893, 18.245], [2.638, 3.636, 20.316], [0.892, 9.022, 18.29], [1.455, 3.395, 17.999], [6.074, 4.934, 18.834], [4.425, 2.21, 19.86], [7.927, 6.501, 23.555], [4.423, 7.749, 21.976], [0.927, 10.28, 22.162], [1.238, 1.876, 16.475], [2.675, 2.542, 23.938], [7.922, 2.502, 21.978], [2.627, 1.112, 19.812], [9.629, 10.182, 18.845], [6.179, 7.791, 23.932], [7.926, 1.25, 23.562], [4.428, 10.276, 22.175], [2.677, 3.91, 22.462], [2.287, 3.313, 15.257], [2.107, 5.83, 15.143], [2.734, 8.886, 20.209], [7.368, 6.287, 18.02], [6.176, 9.163, 22.46], [9.676, 9.166, 22.448], [6.27, 10.192, 18.677], [2.748, 4.962, 18.71], [2.529, 0.398, 16.572], [4.427, 6.496, 23.559], [2.67, 7.794, 23.929], [9.669, 2.546, 23.94], [7.922, 7.751, 21.969], [0.948, 7.483, 19.748], [4.44, 6.127, 18.243], [9.678, 5.356, 23.982], [4.426, 5.025, 22.169], [6.944, 4.693, 14.926], [9.677, 7.797, 23.919], [4.417, 7.546, 19.88], [4.423, 2.498, 21.979], [2.675, 9.162, 22.454], [6.414, 10.152, 16.408], [9.667, 1.07, 20.285], [9.713, 8.867, 20.36], [6.137, 8.907, 20.284], [7.943, 7.433, 19.83], [9.678, 0.102, 23.98], [6.177, 5.35, 23.983], [9.693, 3.579, 20.14], [7.406, 3.493, 18.188], [7.938, 2.318, 19.851], [2.672, 0.1, 23.983], [6.152, 6.363, 20.26], [7.926, 5.029, 22.167], [0.929, 7.751, 21.966], [6.174, 2.542, 23.933], [9.675, 3.914, 22.463], [7.991, 0.881, 18.34], [9.669, 6.459, 19.71], [7.631, 10.119, 15.729], [2.187, 4.59, 15.162], [10.497, 0.488, 15.429], [8.253, 8.979, 15.417], [6.089, 7.478, 16.063], [0.463, 1.119, 18.173], [5.864, 2.364, 16.108], [9.616, 4.879, 17.515], [9.138, 5.902, 14.813], [9.429, 1.346, 15.506], [9.772, 2.61, 15.874], [8.071, 5.24, 14.779], [6.146, 3.628, 20.391], [0.338, 8.325, 15.297], [4.453, 3.611, 18.337], [7.999, 8.88, 18.404], [2.719, 6.342, 20.2], [1.326, 6.244, 18.108]]}, "structure_after_r2SCAN": {"cell_angstrom": [10.5, 10.5, 29.0], "elements": "O Si O O O Si Si Si Si O O Si O O Si O O Si O O O Si O O O O O Si Si Si O O O O O Si O Si O Si O O O Si Si O O O Si Si O O Si O Si O O O O O O Si O O Si O O O O O O Si Hf O O Hf O Hf O Hf O O Hf O Hf O O O O O Hf Hf Hf O O Hf O O O Hf O Hf O Hf O O O O Hf Hf Hf Hf O Hf O O O Hf O O O O O Hf O Hf O O O O Hf O O O O Hf O O O O O Hf O O B B O O Ra O Ra Ra O B O B O Ra O O O O", "tags": "000101101000011110101101111000110100010111000001100111101000011001010111222211211122221111112221221122221111221112222112212122111112211121222211111111111111111111", "positions_angstrom": [[9.705, 2.914, 5.091], [5.353, 4.503, 6.502], [2.316, 9.972, 5.616], [6.137, 3.697, 10.399], [0.91, 6.389, 7.432], [9.173, 6.235, 11.654], [5.242, 10.442, 11.499], [0.956, 6.766, 5.833], [1.587, 7.028, 11.452], [6.154, 0.969, 7.698], [7.594, 1.298, 5.53], [10.492, 2.656, 8.242], [0.578, 3.699, 7.146], [7.63, 8.642, 10.097], [4.928, 2.664, 10.69], [1.512, 7.24, 9.842], [2.205, 10.071, 9.996], [9.18, 1.547, 5.868], [5.283, 10.09, 9.91], [6.654, 5.392, 6.123], [1.074, 3.653, 11.459], [2.274, 9.894, 11.615], [1.204, 1.643, 8.62], [1.005, 0.204, 12.225], [8.059, 7.293, 12.262], [5.553, 1.538, 11.689], [9.099, 4.607, 11.786], [7.882, 5.614, 7.128], [3.874, 9.891, 6.153], [2.011, 6.292, 8.618], [0.133, 6.768, 12.113], [6.413, 6.28, 9.765], [5.508, 2.968, 5.985], [2.581, 5.788, 11.731], [10.183, 0.298, 5.518], [0.75, 9.684, 6.082], [4.953, 0.424, 5.45], [7.745, 7.189, 9.402], [9.308, 1.839, 7.466], [2.398, 4.397, 10.914], [10.161, 0.062, 9.977], [3.665, 3.472, 11.27], [0.666, 5.363, 5.01], [6.073, 1.426, 6.132], [3.725, 6.947, 6.315], [9.153, 5.271, 6.284], [5.13, 4.514, 8.123], [2.245, 4.825, 9.331], [9.998, 3.394, 11.172], [10.303, 4.247, 5.825], [4.221, 5.457, 5.858], [9.875, 3.342, 9.555], [0.99, 0.085, 9.041], [8.931, 9.85, 12.116], [6.317, 4.751, 9.209], [3.804, 10.355, 7.717], [9.564, 1.952, 11.78], [2.442, 7.147, 5.379], [4.506, 8.368, 6.078], [0.769, 9.697, 7.715], [0.193, 8.203, 5.616], [7.74, 8.819, 11.736], [6.31, 9.456, 12.218], [7.91, 7.113, 7.779], [4.909, 0.551, 8.667], [2.144, 8.366, 12.131], [7.689, 4.542, 8.35], [4.383, 1.923, 9.353], [3.37, 6.848, 7.911], [3.748, 10.31, 12.118], [9.058, 6.478, 10.042], [10.017, 0.409, 11.565], [0.609, 6.341, 23.055], [0.601, 2.339, 21.487], [0.609, 4.864, 21.671], [4.107, 1.087, 23.067], [5.884, 0.993, 19.645], [2.546, 9.995, 17.974], [2.359, 5.19, 23.487], [0.537, 2.215, 19.357], [4.185, 8.705, 17.742], [7.787, 0.83, 14.882], [5.857, 3.75, 21.961], [5.859, -0.061, 23.494], [0.606, 1.084, 23.067], [7.605, 10.118, 21.673], [4.286, 0.746, 17.777], [2.31, 3.499, 19.813], [0.564, 8.89, 17.814], [1.159, 3.251, 17.48], [5.764, 4.793, 18.339], [4.103, 2.079, 19.363], [7.608, 6.34, 23.058], [4.104, 7.588, 21.48], [0.607, 10.119, 21.666], [0.917, 1.686, 15.996], [2.356, 2.381, 23.441], [7.602, 2.34, 21.481], [2.301, 0.978, 19.331], [9.308, 10.057, 18.392], [5.86, 7.63, 23.435], [7.607, 1.089, 23.065], [4.108, 10.115, 21.678], [2.357, 3.748, 21.965], [2.128, 3.057, 14.779], [1.697, 5.541, 14.632], [2.422, 8.739, 19.716], [7.06, 6.145, 17.55], [5.857, 9.002, 21.963], [9.356, 9.005, 21.951], [5.966, 10.061, 18.188], [2.426, 4.834, 18.204], [2.196, 0.193, 16.091], [4.108, 6.335, 23.062], [2.351, 7.633, 23.432], [9.35, 2.384, 23.443], [7.603, 7.59, 21.472], [0.618, 7.332, 19.26], [4.123, 5.99, 17.742], [9.358, 5.195, 23.485], [4.107, 4.864, 21.672], [6.459, 4.699, 14.492], [9.358, 7.635, 23.422], [4.102, 7.391, 19.387], [4.104, 2.336, 21.482], [2.356, 9.001, 21.957], [6.098, 10.069, 15.939], [9.362, 0.926, 19.822], [9.39, 8.711, 19.869], [5.819, 8.756, 19.777], [7.623, 7.278, 19.316], [9.359, -0.06, 23.483], [5.858, 5.189, 23.486], [9.375, 3.432, 19.637], [7.06, 3.331, 17.694], [7.613, 2.185, 19.352], [2.353, -0.062, 23.486], [5.825, 6.206, 19.779], [7.607, 4.867, 21.67], [0.61, 7.589, 21.469], [5.854, 2.381, 23.436], [9.356, 3.752, 21.966], [7.682, 0.743, 17.876], [9.36, 6.315, 19.207], [7.295, 10.023, 15.228], [1.897, 4.315, 14.683], [10.143, 0.269, 15.009], [7.875, 8.884, 14.844], [5.669, 7.418, 15.663], [0.134, 0.996, 17.696], [5.404, 2.194, 15.66], [9.3, 4.679, 17.045], [8.757, 5.715, 14.372], [9.122, 1.19, 15.009], [9.545, 2.466, 15.266], [7.628, 5.154, 14.37], [5.824, 3.485, 19.894], [-0.016, 8.077, 15.2], [4.129, 3.475, 17.836], [7.685, 8.742, 17.905], [2.392, 6.192, 19.701], [1.026, 6.15, 17.574]]}, "run_times": ["melt and quench of 2 cells with the learned potential PET-MAD, 64 runs (162 atoms): 3,363 to 5,382 s each on 4 vCPUs (AMD EPYC).", "r²SCAN relaxation, 128 runs (162 atoms): 277 to 1,927 s each on 16 vCPUs (AMD EPYC, Intel Xeon).", "HSE06 single point, 4 runs (162 atoms): 402 to 919 s each on 16 vCPUs (AMD EPYC, Intel Xeon)."]}